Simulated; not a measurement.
{"formula": "Ba2SmInTe5", "space_group": "Cmc2_1", "property": "an insulator's optical gap, which is its quasiparticle gap less the exciton's binding", "method": {"name": "G₀W₀ with the Wannier–Mott model, starting from the crystal as relaxed in r²SCAN+rVV10", "program": "dft", "as_run": ["Optical gap by G₀W₀, with the Wannier–Mott model in place of the Bethe–Salpeter equation, in the DFT code, from r²SCAN's states on its structure from r²SCAN+rVV10. Spin–orbit coupling, phonons and the ions' screening are left out."], "by_quantity": ["optical gap: G₀W₀ and the Wannier–Mott model, for the lowest exciton, which may be dark or indirect; with the binding by the Wannier–Mott model"], "in_general": "The lowest singlet exciton's binding energy is taken off G₀W₀'s gap from r²SCAN, which copper can make 1 eV too low. Spin–orbit coupling, phonons and the ions' screening are left out. The result missed 45 measured optical gaps above 3 eV by 0.4 eV on average, against HSE06's 0.8. It was 0.3 eV too high in d⁰ and f⁰ oxides under 5 eV, probably partly because our basis is incomplete, and averaged 0.3 too low above 5 eV. The DFT code calculates the quasiparticle levels and solves the equation. Our own scripts extrapolate both in k-points and basis, subtract the binding from the gap, and use the Wannier–Mott formula for an exciton that is too wide.", "caveats": ["No parameter was fitted to measurement, but r²SCAN is G₀W₀'s usual start here because it came nearest to measured gaps in tests, which may have included this crystal.", "Our PAW files hold the 4f electrons of Sm in the core, as those of a trivalent ion, so its 4f moments and levels are left out unless a method treats that shell by name."]}, "notes": ["Optical gap by G₀W₀, with the Wannier–Mott model in place of the Bethe–Salpeter equation, in the DFT code, from r²SCAN's states on its structure from r²SCAN+rVV10. Spin–orbit coupling, phonons and the ions' screening are left out."], "structure": {"cell": {"a": 4.571, "b": 20.313, "c": 14.19}, "sites": [["Ba", "4a", 0, 0.1186, 0], ["Ba", "4a", 0, 0.1292, 0.3657], ["Sm", "4a", 0, 0.2091, 0.6646], ["In", "4a", 0, 0.4437, 0.2482], ["Te", "4a", 0, 0.0474, 0.6315], ["Te", "4a", 0, 0.2923, 0.018], ["Te", "4a", 0, 0.3107, 0.3204], ["Te", "4a", 0, 0.358, 0.6808], ["Te", "4a", 0, 0.4959, 0.9205]], "relaxed_in": "r²SCAN+rVV10", "starting_structure": "a measured one from the Crystallography Open Database"}, "values": {"optical_gap_by_G₀W₀_and_the_Wannier–Mott_model_in_eV": "1.7 (with the binding by the Wannier–Mott model)", "energy_of_the_lowest_direct_exciton_by_G₀W₀_and_the_Wannier–Mott_model_in_eV": 1.7, "excess_of_the_least_direct_gap_over_the_band_gap_by_G₀W₀_before_the_exciton_in_eV": 0, "binding_energy_of_the_exciton_that_the_optical_gap_counts_in_eV": "0.03 (by the Wannier–Mott model)", "band_gap_by_G₀W₀_before_the_exciton_in_eV": 1.73, "is_found_to_have_a_dark_or_weak_lowest_exciton_with_no_bright_line_within_0.4_eV_(counted_as_no_if_its_brightness_isn't_calculated)": false}, "notes_on_the_results": {"notes": ["Band gap by G₀W₀: 1.73 eV, direct, at Γ.", "The bands' curvature at r²SCAN's least direct gap suggests an exciton with a radius of 28 Å, too wide for the equation's k-meshes, so the equation wasn't tried. The Wannier–Mott model stands in, with r²SCAN's masses and an electronic permittivity of 7.70 by perturbation theory. It gives a binding energy of 0.03 eV. The exciton's brightness isn't calculated.", "Optical gap: 1.70 eV, with a numerical error of about 0.08 eV.", "The 4f electrons of Sm are held in the core, so this is the gap between the other bands, and any 4f level inside it is missed. There is no harder PAW file with that core, so every run has the usual one for Sm. Spin–orbit coupling on In and Te can narrow the gap by tenths of an eV or more where their p or d states form a band edge, above all a degenerate one, and any change that the coupling has been found to make in this crystal's gap by another method is a guide to how much."], "on_the_method": {"caveats": ["The bands' curvature at r²SCAN's least direct gap suggests an exciton with a radius of 28 Å, too wide for the equation's k-meshes, so the equation wasn't tried. The Wannier–Mott model stands in, with r²SCAN's masses and an electronic permittivity of 7.70 by perturbation theory. It gives a binding energy of 0.03 eV."], "uncertainty_of_the_calculation": {"optical gap": "0.08 eV"}}}, "run_times": {"this_calculation": ["G₀W₀@r²SCAN quasiparticle energies with their ground state, 3 runs (18 atoms): from 62 s (3 k-points, 1,742 bands, 105 eV screening cutoff) to 2.8 min (10 k-points, 1,620 bands, 100 eV screening cutoff) on 16 vCPUs, summing to 5.9 min.", "G₀W₀@r²SCAN quasiparticle energies with their ground state (18 atoms, 3 k-points, 1,620 bands, 100 eV screening cutoff): 3.7 min on 4 vCPUs (AMD EPYC).", "G₀W₀@r²SCAN quasiparticle energies with their ground state, 2 runs (18 atoms, 3 k-points): 3.4 min (3,303 bands, 165 eV screening cutoff) and 17 min (6,404 bands, 260 eV screening cutoff) on 60 vCPUs (AMD EPYC).", "r²SCAN+rVV10 single point with band energies (18 atoms, 20 k-points, bands at 1 k-point): 25 s on 4 vCPUs (AMD EPYC).", "r²SCAN single point (18 atoms, 20 k-points): 55 s on 4 vCPUs (AMD EPYC).", "r²SCAN single point (18 atoms, 81 k-points): 13 s on 16 vCPUs (AMD EPYC).", "r²SCAN single point with band energies, 2 runs (18 atoms): 13 s (20 k-points, bands at 26 k-points) and 29 s (81 k-points, bands at 53 k-points) on 16 vCPUs (AMD EPYC).", "r²SCAN single point with band energies (18 atoms, 20 k-points, bands at 4 k-points): 74 s on 4 vCPUs (AMD EPYC).", "r²SCAN DFPT permittivity and Born charges with their ground state (18 atoms, 80 k-points, 336-point k-mesh for the field's response in a reduced basis): 16 min on 32 vCPUs (AMD EPYC).", "Together these used 31 vCPU-hours."]}}